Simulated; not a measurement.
{"formula": "Sr2Ru2Ge2N", "space_group": "C2/m", "property": "electric field gradients and quadrupole couplings", "method": {"name": "r²SCAN", "program": "dft", "known_error": "In our tests on 74 crystals, 83 quadrupole couplings of various elements lay typically 10% from the measured ones, and within 25% four times in five, though small ones can be far off."}, "notes": ["The gradients are for atoms at rest. Vzz is the tensor's principal value of largest size. A coupling is the size of eQVzz/h, for the isotope's tabulated quadrupole moment Q (Stone, IAEA, INDC(NDS)-0833, 2021)."], "caution": "Some of these results are doubtful; see the notes after them.", "structure": {"cell": {"a": 11.524, "b": 4.092, "c": 7.339, "beta": 125.4}, "sites": [["Sr", "4i", 0.4423, 0, 0.6986], ["Ru", "4i", 0.1832, 0, 0.0708], ["Ge", "4i", 0.1835, 0, 0.736], ["N", "2a", 0, 0, 0]], "relaxed_in": "r²SCAN", "starting_structure": "a calculated one from the Alexandria database"}, "values": {"sites": {"Sr": {"Vzz_1e21_V_per_m2": 2.08, "asymmetry": 0.86, "isotope": "87Sr", "quadrupole_coupling_size_MHz": 15.4, "highest_NQR_line_MHz": 2.4}, "Ru": {"Vzz_1e21_V_per_m2": 1.55, "asymmetry": 0.5, "isotope": "101Ru", "quadrupole_coupling_size_MHz": 17.2, "highest_NQR_line_MHz": 4.94}, "Ge": {"Vzz_1e21_V_per_m2": 7.64, "asymmetry": 0.19, "isotope": "73Ge", "quadrupole_coupling_size_MHz": 36.2, "highest_NQR_line_MHz": 6.02}, "N": {"Vzz_1e21_V_per_m2": -2.96, "asymmetry": 0.61, "Vzz_axis": "towards a neighbouring Ru", "isotope": "14N", "quadrupole_coupling_size_MHz": 1.46, "highest_NQR_line_MHz": 1.32}}}, "ground_state": {"method": "r²SCAN", "program": "dft", "energy_above_hull_meV_per_atom": 0, "magnetic_order": "none"}, "notes_on_the_results": {"notes": ["By Löwdin's projections, N's p orbital along the axis of Vzz holds 1.33 electrons, and the two across it 1.31 each on average. These counts move charge from anions to cations, so they compare only between sites with like neighbours, and to about 0.03 electron. In our tests an imbalance of under 0.2 electron followed the gradient poorly.", "At Sr, Ru and Ge, a coarser mesh of k-points may change the gradient by up to a quarter, or by 0.04 × 10²¹ V/m² where it is small.", "Where the asymmetry is near 1, Vzz's sign and axis say little."]}, "run_times": {"this_property": ["r²SCAN single point with electric field gradients, 2 runs (7 atoms): 21 s (1,536 k-points) and 31 s (2,880 k-points) on 16 vCPUs (AMD EPYC).", "r²SCAN single point (7 atoms, 672 k-points): 9 s on 16 vCPUs (AMD EPYC).", "Together these used 16 vCPU-minutes."]}}